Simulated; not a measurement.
{"formula": "MgS", "space_group": "Fm-3m", "property": "orbital make-up of the electronic states", "method": {"name": "r²SCAN, with Löwdin's projections of the states", "program": "our DFT code", "known_error": "In our tests on 61 crystals, our DFT code and VASP agreed within 0.05 eV on a centre and 1 point on a share nine times in ten, but another choice of orbitals often changes a share by 10 to 60% of itself, and typically moves a centre by 0.1 eV, or by 0.3 for an early metal's d and 0.7 for a metal's p."}, "notes": ["Our DFT code projects the states on free atoms' orbitals, made orthogonal by Löwdin's method, and our own script averages over energy, so counts and shares are approximate.", "A shell's centre is the mean energy of the middle 80% of its filled states, over all its element's atoms, and its marks are the means around their 10% and 90% points. Its count includes its share of the bonds, so a formally empty shell has one too.", "Energies are from the valence-band top, and states are counted down to −17 eV. A shell may have gaps between its marks, so its centre is a mean and needn't be a level. Weight in a distant band can pull a mark far out, and the centre too.", "The shares of the highest filled and the lowest empty state are means over any states that are degenerate with them. Those within 0.3 eV can differ, since a flatter band nearby can outweigh that state.", "The remaining notes are on the crystal's structure and ground state.", "The gap in r²SCAN is typically 20 to 30% too narrow, by our tests."], "caution": "Some of these results are doubtful; see the notes after them.", "structure": {"cell": {"a": 5.204}, "sites": [["Mg", "4a", 0, 0, 0], ["S", "4b", 0.5, 0.5, 0.5]], "relaxed_in": "r²SCAN", "starting_structure": "a measured one from the Crystallography Open Database"}, "values": {"filled_shells": {"S 3p": {"electrons_per_atom": 5.5, "centre_eV": -2.05, "lower_mark_eV": -4.0, "upper_mark_eV": -0.6}}, "shares_within_0.3_eV_of_the_valence_band_top_percent": {"S 3p": 98, "the rest": 2}, "shares_within_0.3_eV_of_the_conduction_band_bottom_percent": {"S 3p": 2, "the rest": 98}, "shares_of_the_highest_filled_state_percent": {"S 3p": 99, "the rest": 1}, "shares_of_the_lowest_empty_state_percent": {"the rest": 100}}, "ground_state": {"method": "r²SCAN", "program": "our DFT code", "energy_above_hull_meV_per_atom": 0, "magnetic_order": "none"}, "notes_on_the_results": {"notes": ["The rest of the states lies in shells that aren't named, such as most elements' outer s, or in no orbital, as between the atoms. At the conduction-band bottom it is so large that the named shells are a poor description. Most metals' empty p shells aren't projected on, so their neighbours' counts and shares take in part of that weight.", "The remaining notes are on the crystal's structure and ground state.", "Learned potentials relaxed some other structures of this formula and put them higher, and DFT didn't calculate them, so one may still be lower."]}, "run_times": {"this_property": ["Our DFT code, r²SCAN single point with density of states (2 atoms, 8×8×8 k-mesh, 18×18×18 k-mesh for the density of states): 2 s on 4 vCPUs (AMD EPYC)."]}}